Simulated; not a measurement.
{"formula": "AsS5F", "space_group": "P1", "property": "relaxed structure and formation energy", "method": {"name": "r²SCAN+rVV10", "program": "dft", "known_error": "On crystals of molecules or chains in our tests, it missed measured formation enthalpies by 0.07 eV per atom and volumes by 3% on average. Its competing phases and elements may have used any of our builds. Put on one zero, their energies agreed within 0.13 meV per atom in nine of ten, but about one magnetic run in fifty ended in another state."}, "notes": ["The hull is built from a list of measured and predicted phases of these elements, in the same method. Most of those were relaxed by a learned potential and then loosely by DFT, which in a few left the potential's cell as it was.", "A label such as S1 counts that element's sites, in the structure's order.", "The formation energy is relative to grey As, orthorhombic S₈ and F₂ molecules.", "Our list of phases has no other structure of this formula, so none was compared.", "The gap in r²SCAN+rVV10 is typically 20 to 30% too narrow, by our tests."], "structure": {"cell": {"a": 4.471, "b": 4.631, "c": 8.088, "alpha": 104.14, "beta": 88.26, "gamma": 100.81}, "sites": [["As", "1a", 0, 0, 0], ["S", "1a", 0.0301, 0.2191, 0.7771], ["S", "1a", 0.0584, 0.71, 0.3356], ["S", "1a", 0.3819, 0.7096, 0.5149], ["S", "1a", 0.6662, 0.4283, 0.3858], ["S", "1a", 0.7462, 0.5144, 0.869], ["F", "1a", 0.375, 0.9183, -0.0148]], "relaxed_in": "r²SCAN+rVV10", "before_relaxation": {"source": "a calculated one from the Alexandria database", "space_group": "P1", "cell": {"a": 4.516, "b": 4.687, "c": 9.429, "alpha": 101.83, "beta": 90.95, "gamma": 96.58}, "sites": [["As", "1a", 0, 0, 0], ["S", "1a", 0.0548, 0.2296, 0.808], ["S", "1a", 0.0702, 0.6724, 0.3477], ["S", "1a", 0.413, 0.7186, 0.5054], ["S", "1a", 0.7096, 0.4286, 0.4191], ["S", "1a", 0.7709, 0.5308, 0.8826], ["F", "1a", 0.379, 0.9114, 0.0177]]}}, "values": {"formation_energy_eV_per_atom": -0.377, "energy_above_hull_meV_per_atom": 101, "cohesive_energy_eV_per_atom": 3.14, "band_gap_eV": 1.15, "gap_is_direct": false, "least_direct_gap_eV": 1.46, "density_g_per_cm3": 2.65, "volume_Å3_per_atom": 22.79, "magnetic_order": "none", "dimensions_of_bonding": 1, "is_polar": true, "nearest_neighbours_Å": {"As–F": 1.78, "S–S": 2.03}, "neighbours": {"As": "1 F at 1.78 Å and 2 S at 2.26 and 2.33 Å [AsFS₂ trigonal pyramid]", "S1 and S5": "1 S at 2.03 Å and 1 As at 2.26 to 2.33 Å (S–S–As 97 to 114°)", "S2, S3 and S4": "2 S at 2.07 to 2.08 Å (106° apart)", "F": "1 As at 1.78 Å"}, "lowest_mixture_of_other_formulas": [{"formula": "S", "share_of_atoms": 0.571}, {"formula": "As2S3", "space_group": "P2_1/c", "share_of_atoms": 0.238, "formation_energy_eV_per_atom": -0.172, "structure_is_from": "the Materials Project"}, {"formula": "AsF3", "space_group": "Pna2_1", "share_of_atoms": 0.191, "formation_energy_eV_per_atom": -2.296, "structure_is_from": "the Materials Project"}], "energy_above_that_mixture_meV_per_atom": 101}, "notes_on_the_results": {"notes": ["DFT reaches this structure both by itself and after a learned potential has taken the relaxation's first steps. No distortion of lower symmetry was looked for, except any that an order of spins or orbitals brings, so the crystal may be unstable against one.", "The strongest bonds, judged by their lengths, form chains, and the shortest contact between those is S–F at 2.71 Å.", "No moments survive from a start with parallel spins.", "The band gap is indirect, from the zone-boundary point k = (0.5, −0.5, 0) to the zone-boundary point k = (0.5, 0, −0.5). The least direct gap lies at the zone-boundary point k = (0.5, −0.5, 0). Here k is in the reciprocal axes of the conventional cell."]}, "run_times": {"relaxation_and_ground_state": ["The learned potential PET-MAD, first guess at the structure, which DFT may not use (7 atoms): 16 s on 4 vCPUs (AMD EPYC).", "r²SCAN+rVV10 single point, 2 runs (7 atoms, spin-polarised): 14 s (60 k-points) and 14 s (50 k-points) on 4 vCPUs (AMD EPYC).", "r²SCAN+rVV10 relaxation, 4 runs (7 atoms): from 10 s (48 k-points, 7 steps) to 29 s (270 k-points, 8 steps) on 16 vCPUs (AMD EPYC), summing to 69 s.", "r²SCAN+rVV10 relaxation (7 atoms, 36 k-points, 10 steps): 20 s on 4 vCPUs (AMD EPYC).", "r²SCAN+rVV10 single point with band energies (7 atoms, 75 k-points, bands at 239 k-points): 8 s on 16 vCPUs (AMD EPYC).", "r²SCAN+rVV10 single point with band energies (7 atoms, 75 k-points, bands at 52 k-points): 13 s on 4 vCPUs (AMD EPYC).", "Together these used 26 vCPU-minutes."]}}